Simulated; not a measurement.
{"formula": "Ba3GaO4F", "space_group": "I4/mcm", "property": "large polarons", "method": {"name": "r²SCAN, by Fröhlich's model and Feynman's solution of it, from the band masses, the Born charges and the vibrations at Γ", "program": "dft", "known_error": "In our tests on six simple semiconductors and halides, the electrons' coupling lay within 20% of the value that follows from measurements in five (listed by Devreese, arXiv:cond-mat/0004497) and was half of it in CuCl (whose measured phonon we took from memory), and holes, edges of d or f bands and compounds of Pb, Bi or Po weren't tested."}, "notes": ["Masses are in electron masses, at the polar phonons' energy from each band edge, and α is the Fröhlich coupling. The model leaves out short-range forces, which can trap a carrier whatever its α.", "Here k is in the reciprocal vectors of the cell that is given.", "The remaining notes are on the crystal's structure and ground state.", "The gap in r²SCAN is typically 20 to 30% too narrow, by our tests."], "caution": "Some of these results are doubtful; see the notes after them.", "values": {"electron_frohlich_coupling": null, "electron_polaron_binding_meV": null, "electron_polaron_mass_m_e": null, "hole_frohlich_coupling": 8.09, "hole_polaron_binding_meV": null, "hole_polaron_mass_m_e": null, "mean_longitudinal_polar_phonon_meV": 42}, "structure": {"cell": {"a": 7.231, "c": 11.728}, "sites": [["Ba", "4a", 0, 0, 0.25], ["Ba", "8h", 0.1687, 0.6687, 0], ["Ga", "4b", 0, 0.5, 0.25], ["O", "16l", 0.1413, 0.6413, 0.351], ["F", "4c", 0, 0, 0]], "relaxed_in": "r²SCAN", "starting_structure": "a guess, made by putting other elements into another crystal's structure, and relaxing or resizing it with learned potentials"}, "ground_state": {"method": "r²SCAN", "program": "dft", "energy_above_hull_meV_per_atom": 0, "magnetic_order": "none"}, "notes_on_the_results": {"notes": ["ε∞ is 3.63 and ε₀ is 23.0, and 1/ε∞ − 1/ε₀, as a mean over directions, is 0.232. The longitudinal polar modes that screen most lie between 24 and 78 meV. One mean stands for them only roughly.", "Electrons, at Γ: the conductivity mass is 0.44, and α uses ⟨√m⟩² = 0.44. Summed over the polar modes, α is 2.86, and with a mean phonon of 42 meV the length √(ħ/2mω) is 14.3 Å. The polaron is bound by 126 meV, and its mass is 0.79. None of these numbers for the electrons counts as a value, since in r²SCAN another valley at a point near k = (0.38, 0.38, 0), or a flat stretch of the band, lies within 0.05 eV of their edge, and the model leaves that out.", "Holes, at the zone-boundary point k = (0.5, 0.5, 0): the conductivity mass is 3.1, and α uses ⟨√m⟩² = 3.5. Summed over the polar modes, α is 8.09, and with a mean phonon of 42 meV the length √(ħ/2mω) is 5.1 Å. The polaron is bound by 416 meV, and its mass is 230. With the band's anisotropy, the coupling is taken to add to the polaron's mass as α = 9.26 would in a round band. By direction and band, the masses run from about 2.1 to 9.2 or more, so one mass stands for them only roughly. The polaron's binding and mass count as no value, since so strongly coupled a carrier may well trap itself and hop, which a large polaron's model doesn't describe. Another valley at Γ, 0.13 eV further from the gap, is left out."]}, "run_times": {"this_property": ["r²SCAN DFPT Γ-point phonons, permittivity and Born charges with their ground state (18 atoms, 32 k-points, further k-points of its own for the field's response): 29 s on 16 vCPUs (AMD EPYC).", "r²SCAN single point with band energies, 2 runs (18 atoms, 32 k-points): 8 s (bands at 42 k-points) and 10 s (bands at 49 k-points) on 16 vCPUs (AMD EPYC).", "r²SCAN single point with band energies, 5 runs (18 atoms, 32 k-points): from 8 s (bands at 3 k-points) to 14 s (bands at 32 k-points) on 4 vCPUs (AMD EPYC), summing to 53 s.", "Together these used 16 vCPU-minutes."]}}